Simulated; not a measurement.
{"formula": "C6H4Br2ClN", "space_group": "P2_1/c", "property": "orbital make-up of the electronic states", "method": {"name": "r²SCAN+rVV10, with Löwdin's projections of the states", "program": "our DFT code", "known_error": "In our tests on 61 crystals, our DFT code and VASP agreed within 0.05 eV on a centre and 1 point on a share nine times in ten, but another choice of orbitals often changes a share by 10 to 60% of itself, and typically moves a centre by 0.1 eV, or by 0.3 for an early metal's d and 0.7 for a metal's p."}, "notes": ["Our DFT code projects the states on free atoms' orbitals, made orthogonal by Löwdin's method, and our own script averages over energy, so counts and shares are approximate.", "A shell's centre is the mean energy of the middle 80% of its filled states, over all its element's atoms, and its marks are the means around their 10% and 90% points. Its count includes its share of the bonds, so a formally empty shell has one too.", "What a shell has below the lowest energy that is counted, as in the 2s bands of N, O and F, is left out, so its count can be short.", "Energies are from the valence-band top, and states are counted down to −12 eV. A shell may have gaps between its marks, so its centre is a mean and needn't be a level. Weight in a distant band can pull a mark far out, and the centre too.", "The shares of the highest filled and the lowest empty state are means over any states that are degenerate with them. Those within 0.3 eV can differ, since a flatter band nearby can outweigh that state.", "The rest of the states lies in shells that aren't named, such as most elements' outer s, or in no orbital, as between the atoms.", "These states are calculated without spin–orbit coupling, which would split Br 4p.", "The remaining notes are on the crystal's structure and ground state.", "In a crystal of molecules, the gap in r²SCAN+rVV10 was typically 35 to 45% narrower than by G₀W₀ in our tests."], "caution": "The crystal's structure or ground state is in some doubt; see the notes after the results.", "structure": {"cell": {"a": 13.068, "b": 3.832, "c": 16.668, "beta": 115.26}, "sites": [["C", "4e", 0.1457, 0.1833, 0.1605], ["C", "4e", 0.1664, 0.1087, 0.0876], ["C", "4e", 0.2241, 0.1172, 0.2484], ["C", "4e", 0.269, 0.5429, 0.6015], ["C", "4e", 0.3253, 0.5436, 0.7576], ["C", "4e", 0.349, 0.623, 0.6863], ["H", "4e", 0.1038, 0.1669, 0.0212], ["H", "4e", 0.1431, 0.1215, 0.81], ["H", "4e", 0.269, 0.2054, 0.3789], ["H", "4e", 0.4278, 0.7482, 0.6962], ["N", "4e", 0.2012, 0.1892, 0.3195], ["Br", "4e", 0.0031, 0.1285, 0.642], ["Br", "4e", 0.4343, 0.6657, 0.8729], ["Cl", "4e", 0.2972, 0.6438, 0.5114]], "relaxed_in": "r²SCAN+rVV10", "starting_structure": "a measured one from the Crystallography Open Database"}, "values": {"filled_shells": {"C 2p": {"electrons_per_atom": 2.6, "centre_eV": -5.55, "lower_mark_eV": -9.9, "upper_mark_eV": -1.2}, "H 1s": {"electrons_per_atom": 0.6, "centre_eV": -7.07, "lower_mark_eV": -9.8, "upper_mark_eV": -4.5}, "N 2p": {"electrons_per_atom": 4.1, "centre_eV": -5.86, "lower_mark_eV": -9.4, "upper_mark_eV": -0.8}, "Br 4p": {"electrons_per_atom": 5.0, "centre_eV": -3.13, "lower_mark_eV": -6.2, "upper_mark_eV": -1.6}, "Cl 3p": {"electrons_per_atom": 5.1, "centre_eV": -3.78, "lower_mark_eV": -7.1, "upper_mark_eV": -2.0}}, "shares_within_0.3_eV_of_the_valence_band_top_percent": {"C 2p": 51, "N 2p": 28, "Br 4p": 10, "Cl 3p": 9, "the rest": 3}, "shares_within_0.3_eV_of_the_conduction_band_bottom_percent": {"C 2p": 61, "Br 4p": 15, "Cl 3p": 2, "H 1s": 2, "N 2p": 1, "the rest": 18}, "shares_of_the_highest_filled_state_percent": {"C 2p": 50, "N 2p": 28, "Br 4p": 11, "Cl 3p": 9, "the rest": 2}, "shares_of_the_lowest_empty_state_percent": {"Br 4p": 32, "C 2p": 23, "Cl 3p": 5, "H 1s": 4, "N 2p": 1, "the rest": 36}}, "ground_state": {"method": "r²SCAN+rVV10", "program": "our DFT code", "energy_above_hull_meV_per_atom": 262, "magnetic_order": "none"}, "notes_on_the_results": {"notes": ["The remaining notes are on the crystal's structure and ground state.", "Its volume ends 6% smaller than in the measured structure from which it began. The calculation leaves out thermal and zero-point expansion.", "Learned potentials relaxed some other structures of this formula and put them higher, and DFT didn't calculate them, so one may still be lower."]}, "run_times": {"this_property": ["Our DFT code, r²SCAN+rVV10 single point with density of states (56 atoms, 63 k-points, 300-point k-mesh for the density of states): 4.4 min on 16 vCPUs (Intel Xeon)."]}}